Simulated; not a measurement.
{"formula": "Nb2SnC", "space_group": "P6_3/mmc", "property": "phonon-limited electrical resistivity", "method": {"name": "Harmonic phonons and their coupling to the electrons by linear response in PBEsol, with spin–orbit coupling, and then the Boltzmann equation, whose result our own script scales to the converged plasma energy", "program": "dft", "known_error": "In our tests on 16 heavy metals it gave 0.6 to 1.3 times the measured resistivities, and typically 0.85 times."}, "notes": ["The mesh of phonons stands for a supercell 13 Å wide. The electrons' smearing of 0.4 eV, with which the phonons were calculated, can hide a weak charge-density wave. For the sums over the Fermi surface, the phonons and their coupling were interpolated onto a much denser mesh.", "The resistivity that is given without an axis is the inverse of the conductivity's mean over directions, the mean free path is a mean too, and the plasma energy a root mean square.", "The wire is a square one along the best of three directions at right angles, whose walls scatter every electron diffusely. Wires in other directions may differ: in our two tests on cubic metals, they gave up to 7% more in NiAl, and about twice as much in ReO₃.", "In our tests on 19 superconductors, which were without spin–orbit coupling, λ in PBEsol missed the value inferred from experiment by a factor of 1.4 on average.", "It's in PBEsol since the DFT code's linear response in r²SCAN doesn't take spin–orbit coupling."], "caution": "Some of these results are doubtful; see the notes after them.", "structure": {"cell": {"a": 3.265, "c": 13.789}, "sites": [["Nb", "4f", "1/3", "2/3", 0.5824], ["Sn", "2c", "1/3", "2/3", 0.25], ["C", "2a", 0, 0, 0]], "relaxed_in": "r²SCAN", "starting_structure": "a calculated one from the Materials Project"}, "values": {"resistivity_300K_microohm_cm": 15, "resistivity_by_axis_300K_microohm_cm": {"a": 12, "c": 28}, "resistivity_rise_300K_percent_per_K": 0.4, "resistivity_77K_microohm_cm": 1.9, "resistivity_of_8nm_wire_along_best_of_three_axes_300K_microohm_cm": 21, "current_weighted_mean_free_path_300K_nm": 7.6, "drude_lifetime_300K_fs": 11, "electronic_thermal_conductivity_by_wiedemann_franz_300K_W_per_m_K": 49, "plasma_energy_eV": 5.5, "plasma_energy_by_axis_eV": {"a": 6.0, "c": 4.1}, "root_mean_square_fermi_speed_1e6_m_per_s": 0.65, "states_of_both_spins_at_fermi_level_per_eV_per_atom": 0.42, "electron_phonon_coupling_lambda": 0.4, "transport_electron_phonon_coupling": 0.43, "phonon_energy_below_which_half_of_the_transport_coupling_lies_meV": 22, "phonon_energy_below_which_half_of_the_resistivity_at_77K_lies_meV": 17}, "measured": ["Measured: resistivity 58 μΩ cm (300 K).", "Measured: resistivity 57.7 μΩ cm (211 MAX phase, 300 K)."], "ground_state": {"method": "r²SCAN", "program": "dft", "energy_above_hull_meV_per_atom": 0, "magnetic_order": "none"}, "notes_on_the_results": {"notes": ["The values aren't for the structure given, but for the one to which it relaxes again in PBEsol without spin–orbit coupling, where its volume is 2.2% smaller.", "In μΩ cm, the resistivity is 1207 times the transport coupling, λ_tr, over the square of the plasma energy in eV, times 0.88 for how fully 300 K excites the phonons, and times 0.99 for the rest: the current favours the states that scatter least, and the bands change within kT of the Fermi level. The rise with temperature and the value at 77 K are by Ziman's formula, which at 77 K lay 10 to 80% above the full Boltzmann equation in our tests.", "The mean free path isn't scaled to the converged plasma energy, and its convergence with the mesh for the Fermi surface wasn't checked. With an eighth of the points on the mesh for the Fermi surface, the resistivity comes out within 1%, and the wire's differs by 6%. The full mesh's density of states is within 3% of the converged one. The phonons' own mesh wasn't refined. At q = (0, 0, 0.5) and q = (0.5, 0, 0.5) in the reciprocal axes of the cell that is given, where a distortion would double the primitive cell, the phonons are merely interpolated, so an instability there could be missed."]}, "run_times": {"this_property": ["PBEsol single point, 2 runs (8 atoms): 6 s (98 k-points) and 9 s (900 k-points) on 4 vCPUs (AMD EPYC).", "PBEsol relaxation (8 atoms, 432 k-points, 5 steps): 11 s on 4 vCPUs (AMD EPYC).", "PBEsol+SOC DFPT electron–phonon coupling with its ground state, Boltzmann resistivity and Eliashberg equations (8 atoms, 432 k-points, 16-point q-mesh, 8,192-point fine k- and q-mesh): 2.1 h on 60 vCPUs (Intel Xeon).", "Together these used 128 vCPU-hours."]}}